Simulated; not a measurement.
{"formula": "Nb3Ru5B2", "space_group": "P4/mbm", "property": "phonon-limited electrical resistivity", "method": {"name": "Harmonic phonons and their coupling to the electrons by linear response in r²SCAN, without spin–orbit coupling, and then the Boltzmann equation, whose result our own script scales to the converged plasma energy", "program": "dft", "known_error": "In our tests it gave 0.35 to 1.6 times the measured resistivities of 37 compounds, and typically 0.85 times."}, "notes": ["The mesh of phonons stands for a supercell 11 Å wide. The electrons' smearing of 0.4 eV, with which the phonons were calculated, can hide a weak charge-density wave. For the sums over the Fermi surface, the phonons and their coupling were interpolated onto a much denser mesh.", "The resistivity that is given without an axis is the inverse of the conductivity's mean over directions, the mean free path is a mean too, and the plasma energy a root mean square.", "In our tests on 20 superconductors, λ in r²SCAN was typically 1.5 times the value inferred from experiment."], "values": {"resistivity_300K_microohm_cm": 100, "resistivity_by_axis_300K_microohm_cm": {"a": 140, "c": 64}, "resistivity_rise_300K_percent_per_K": 0.35, "resistivity_77K_microohm_cm": 19, "resistivity_of_8nm_wire_along_best_of_three_axes_300K_microohm_cm": 74, "current_weighted_mean_free_path_300K_nm": 5.8, "drude_lifetime_300K_fs": 6.5, "electronic_thermal_conductivity_by_wiedemann_franz_300K_W_per_m_K": 7.2, "plasma_energy_eV": 2.7, "plasma_energy_by_axis_eV": {"a": 1.3, "c": 4.4}, "root_mean_square_fermi_speed_1e6_m_per_s": 0.43, "states_of_both_spins_at_fermi_level_per_eV_per_atom": 0.2, "electron_phonon_coupling_lambda": 0.51, "transport_electron_phonon_coupling": 0.88, "phonon_energy_below_which_half_of_the_transport_coupling_lies_meV": 12, "phonon_energy_below_which_half_of_the_resistivity_at_77K_lies_meV": 12}, "structure": {"cell": {"a": 9.407, "c": 2.999}, "sites": [["Nb", "2a", 0, 0, 0], ["Nb", "4g", 0.1762, 0.6762, 0], ["Ru", "2c", 0, 0.5, 0.5], ["Ru", "8j", 0.0713, 0.2184, 0.5], ["B", "4g", 0.3786, 0.8786, 0]], "relaxed_in": "r²SCAN", "starting_structure": "a calculated one from the Materials Project"}, "ground_state": {"method": "r²SCAN", "program": "dft", "energy_above_hull_meV_per_atom": 0, "magnetic_order": "none"}, "notes_on_the_results": {"notes": ["In μΩ cm, the resistivity is 1207 times the transport coupling, λ_tr, over the square of the plasma energy in eV, times 0.97 for how fully 300 K excites the phonons, and times 0.73 for the rest: the current favours the states that scatter least, and the bands change within kT of the Fermi level. The rise with temperature and the value at 77 K are by Ziman's formula, which at 77 K lay 10 to 80% above the full Boltzmann equation in our tests.", "The wire is a square one along c, the best of three directions at right angles, whose walls scatter every electron diffusely. Wires in other directions may differ: in our two tests on cubic metals, they gave up to 7% more in NiAl, and about twice as much in ReO₃.", "The mean free path isn't scaled to the converged plasma energy, and its convergence with the mesh for the Fermi surface wasn't checked. With an eighth of the points on the mesh for the Fermi surface, the resistivity comes out 4% lower, and changes by up to 6% along single directions, and the wire's differs by 6%. That is usually mostly the coarser mesh's own error, and no error bar. The full mesh's density of states is within 3% of the converged one. The phonons' own mesh wasn't refined. At q = (0.5, 0, 0), q = (0.5, 0, 0.5), q = (0.5, 0.5, 0) and q = (0.5, 0.5, 0.5) in the reciprocal axes of the cell that is given, where a distortion would double the primitive cell, the phonons are merely interpolated, so an instability there could be missed."]}, "run_times": {"this_property": ["r²SCAN single point, 2 runs (20 atoms): 9 s (32 k-points) and 36 s (324 k-points) on 4 vCPUs.", "r²SCAN relaxation (20 atoms, 144 k-points, 3 steps): 25 s on 4 vCPUs (Intel Xeon Platinum 8488C).", "r²SCAN DFPT electron–phonon coupling with its ground state, Boltzmann resistivity and Eliashberg equations (20 atoms, 108 k-points, 4-point q-mesh, 2,048-point fine k- and q-mesh): 93 min on 60 vCPUs (Intel Xeon).", "Together these used 93 vCPU-hours."]}}